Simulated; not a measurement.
{"material": "amorphous B₃₉H₃₅N₂₆ at 2.630 g/cm³", "nominal_atomic_percent": {"B": 39.0, "H": 35.0, "N": 26.0}, "how_its_cells_were_made": "Learned potentials (NEPs) cooled 6 melts of about 133 atoms (starting temperature 3800 to 4000 K) at 8.7 to 130 K/ps, at the stated density. Of several coolings of each, the amorphous one of lowest energy was annealed by the learned potential PET-MAD. The amorphous ones were 6 from NEP89. VASP, in r²SCAN+rVV10 without spin, then relaxed each glass's atoms at 0 K. Springs hindered gas molecules from forming while it was hot. The density is an input. So fast a quench leaves far more dangling bonds than a real film has, and the composition may really crystallise or unmix.", "cell": "Number 1 of 6. One cell's values scatter about the glass's.", "atoms_in_the_cell": {"B": 52, "H": 47, "N": 35}, "structure": {"method": "A learned potential's quench, last relaxed in r²SCAN+rVV10 by our DFT code.", "cubic_cell_side_angstrom": 8.855, "positions_angstrom": {"B": [[3.19, 5.62, 1.65], [0.72, 6.05, 2.81], [6.17, 6.8, 1.83], [7.68, 7.66, 1.9], [6.23, 2.33, 4.53], [2.33, 6.69, 6.36], [8.65, 1.21, 7.59], [6.54, 3.8, 0.29], [2.95, 0.25, 6.85], [3.27, 7.9, 2.23], [8.84, 7.5, 3.25], [0.03, 6.34, 5.72], [5.33, 8.33, 1.34], [7.23, 5.15, 3.87], [7.8, 4.41, 1.25], [5.21, 8.84, 3.82], [5.72, 1.39, 8.59], [5.62, 2.08, 2.09], [6.77, 5.55, 7.35], [2.63, 2.72, 7.51], [8.49, 7.45, 7.76], [5.83, 3.25, 6.9], [6.96, 4.53, 5.31], [0.25, 5.43, 1.3], [5.49, 6.71, 5.31], [6.99, 6.87, 3.4], [3.6, 7.3, 8.64], [7.85, 2.58, 0.63], [7.66, 0.14, 0.85], [7.57, 6.21, 0.83], [6.11, 7.62, 8.37], [3.34, 6.18, 4.08], [8.5, 8.77, 5.4], [2.77, 1.45, 2.76], [7.84, 1.71, 2.99], [8.49, 2.31, 5.31], [8.58, 4.61, 2.87], [5.4, 0.74, 6.22], [6.91, 4.08, 2.68], [0.75, 3.39, 3.19], [2.38, 3.73, 3.4], [6.21, 5.09, 1.39], [3.25, 4.43, 5.82], [0.39, 7.11, 1.64], [8.29, 3.7, 7.41], [3.35, 4.99, 8.15], [1.99, 8.47, 4.46], [2.47, 3.23, 0.96], [2.46, 2.15, 5.15], [3.27, 0.91, 0.45], [8.52, 6.07, 4.1], [5.85, 5.36, 2.94]], "H": [[4.14, 8.45, 3.87], [4.9, 6.27, 7.56], [4.21, 2.64, 6.16], [3.98, 3.89, 2.15], [1.78, 5.85, 3.08], [0.69, 1.36, 3.89], [1.57, 8.77, 2.51], [1.56, 4.91, 7.06], [6.55, 0.37, 2.54], [1.51, 3.04, 7.39], [5.05, 3.95, 5.08], [3.69, 7.67, 5.25], [0.58, 6.78, 8.03], [4.23, 3.23, 8.74], [6.97, 1.55, 7.01], [4.87, 4.91, 3.38], [5.33, 4.71, 0.63], [4.78, 7.28, 6.04], [7.26, 7.37, 6.2], [0.2, 4.21, 5.51], [0.0, 5.55, 6.57], [1.36, 0.82, 5.95], [1.77, 5.11, 4.63], [7.54, 0.64, 3.42], [0.89, 2.97, 2.1], [7.47, 0.28, 4.98], [1.07, 5.1, 0.55], [0.18, 4.51, 7.86], [4.6, 6.08, 4.6], [4.35, 1.64, 4.52], [6.0, 8.6, 6.4], [1.35, 3.37, 0.61], [6.8, 8.24, 4.83], [0.4, 1.42, 1.52], [4.33, 4.86, 5.92], [4.83, 3.58, 7.3], [4.48, 5.04, 7.78], [1.7, 7.81, 7.88], [7.22, 1.88, 5.12], [1.42, 2.68, 5.33], [4.27, 0.27, 6.73], [1.25, 7.66, 1.02], [0.65, 8.75, 0.12], [1.64, 1.12, 8.13], [1.16, 6.81, 6.03], [4.6, 2.62, 2.2], [4.49, 1.38, 8.74]], "N": [[2.5, 5.26, 6.87], [3.26, 2.92, 6.15], [8.63, 8.83, 8.46], [3.15, 6.0, 0.33], [5.25, 1.17, 4.79], [6.8, 4.12, 7.73], [6.11, 7.66, 4.31], [3.74, 8.38, 0.9], [3.49, 6.6, 2.67], [6.19, 2.42, 0.67], [8.23, 1.46, 1.54], [2.96, 2.36, 3.79], [5.98, 1.75, 7.15], [2.81, 7.22, 5.0], [2.73, 4.83, 4.46], [8.24, 7.59, 6.29], [5.89, 3.47, 5.39], [3.27, 3.53, 8.58], [8.27, 3.68, 5.87], [2.63, 1.21, 7.94], [2.46, 8.86, 3.02], [6.36, 5.76, 6.05], [6.61, 2.64, 3.09], [7.26, 6.65, 8.26], [8.8, 1.15, 6.2], [0.54, 8.42, 4.26], [6.25, 0.06, 0.18], [2.61, 7.75, 7.42], [8.43, 2.43, 8.17], [0.08, 2.19, 3.88], [3.0, 4.19, 2.04], [4.89, 7.18, 7.98], [2.72, 1.78, 1.4], [2.34, 0.65, 5.55], [5.53, 0.52, 2.41]]}}, "density": {"method": "It's an input.", "g_per_cm3": 2.63}, "pressure": {"method": "The static pressure at that density, in r²SCAN+rVV10 by our DFT code.", "known_error": "It was within 1.5 GPa of VASP's in 19 films. It depends on the quench, and isn't a prediction of a deposited film's stress.", "caution": "Some of these results are doubtful; see the notes after them.", "gpa": 31.4, "notes_on_the_results": {"caution": ["At this density the quenched network is strongly compressed, so the values below aren't those of a film that is free of stress."]}}, "thermal_conductivity": {"method": "Calculated by the harmonic theory of Allen and Feldman, in r²SCAN+rVV10 without spin, by our plane-wave PAW DFT code. That relaxed the cell's atoms again at its volume, to 0.003 eV/Å, and found its force constants by perturbation theory, at 500 eV and the k-point (¼, ¼, ¼). They were interpolated to 4×4×4 wavevectors, with the long-ranged forces of the Born charges. A mode's diffusivity sums its couplings to the others by the heat flux, and we gave that sum's delta function a Gaussian's standard deviation of 2.5 meV, which is four spacings of the lower half of the modes. The modes have Bose–Einstein statistics, and the structure is frozen at every temperature. Anharmonicity, the long free paths of sound waves, any electrons' heat and a film's interfaces are left out.", "known_error": "It failed its check, and can read far too low. For 17 films of silicon nitride, silicon and carbon at room temperature, it gave a median 0.7 of the measured value, and 0.4 to 1.0 for eight in ten. It told them apart no better than one constant does. Hydrogenated silicon came out at a third of the measured value, and a bulk diamond-like carbon at under a tenth. Three carbon films read 0.8 to 1.5 at room temperature, and 0.4 to 0.9 at 100 K.", "cautions": ["Some of these results are doubtful; see the notes after them."], "at_300_k_w_per_m_k": 2.16, "along_x_y_and_z_at_300_k_w_per_m_k": [1.06, 2.65, 2.76], "by_temperature_w_per_m_k": {"100 K": 0.572, "150 K": 1.04, "200 K": 1.48, "250 K": 1.85, "300 K": 2.16, "400 K": 2.62, "500 K": 2.92, "600 K": 3.13}, "notes_on_the_results": {"cautions": ["In this cell, halving or doubling the Gaussian changes the value at 300 K by 17%.", "In this cell, halving or doubling the Gaussian changes the value at 100 K by 42%."]}}, "dielectric_response": {"method": "Perturbation theory in r²SCAN+rVV10 by our DFT code, on a shifted 2×2×2 mesh, with the ions' part from the harmonic modes at Γ. One soft mode can dominate that part in a cell.", "known_error": "These weren't checked against measurements, and defect levels in a quenched cell's gap can inflate them. In 16 cells the electronic constant was a median 7% above that of a method in VASP, and the static one 11%.", "electronic_dielectric_constant": 5.24, "static_dielectric_constant": 7.63, "mean_born_charges_e": {"B": 1.29, "H": 0.01, "N": -1.93}}, "run_times": ["r²SCAN+rVV10 relaxation, perturbation theory with a field and Allen–Feldman sums in our DFT code (134 atoms): 493 s on 16 vCPUs (AMD EPYC)."]}